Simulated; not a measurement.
{"formula": "IrS2", "space_group": "Pnma", "property": "self-trapping of a carrier as a small polaron", "of": {"carrier": "electron"}, "method": {"name": "r²SCAN supercell at one k-point, searched from several distortions in PBEsol, with the carrier's self-interaction avoided by taking its energy from an orbital of the distorted, neutral cell and its forces from a run with a twentieth of it, and corrected for the cell's size", "program": "VASP 6.6.1, with our DFT code for the permittivities, and pydefect 0.10.1 for the correction", "known_error": "In 34 cases in oxides and halides, of which only three were free holes, it agreed with measurement on whether a carrier traps itself."}, "notes": ["A starting distortion around a single atom was calculated for Ir, and for no other element.", "The values leave out spin–orbit coupling."], "caution": "The crystal's structure or ground state is in some doubt; see the notes after the results.", "structure": {"cell": {"a": 19.949, "b": 3.58, "c": 5.655}, "sites": [["Ir", "4c", 0.0773, 0.25, 0.0733], ["Ir", "4c", 0.3038, 0.25, 0.0588], ["S", "4c", 0.1237, 0.25, 0.4531], ["S", "4c", 0.2633, 0.25, 0.6792], ["S", "4c", 0.3591, 0.25, 0.4366], ["S", "4c", 0.4914, 0.25, 0.723]], "relaxed_in": "r²SCAN", "starting_structure": "a measured one from the Crystallography Open Database"}, "values": {"trapping_energy_eV": 0.0}, "ground_state": {"method": "r²SCAN", "program": "our DFT code", "energy_above_hull_meV_per_atom": 0, "magnetic_order": "none"}, "notes_on_the_results": {"notes": ["The supercell has 96 atoms, and its images lie 9.1 Å apart. In that cell, at one mean-value k-point, away from Γ, VASP relaxed three starting distortions with PBEsol, and then with r²SCAN the lowest that stayed localised and the likeliest that didn't. In r²SCAN, at that k-point, the undistorted cell's lowest empty orbital is 60% on S and 40% on Ir, counting only what lies within spheres about the atoms, which would miss much of it if it is s-like. The electron's level is the energy of the lowest empty orbital of the distorted, neutral cell.", "A localised electron is only metastable, and costs 0.06 eV more than a free one at the conduction-band bottom. So the trapping energy is given as 0, though that cost is within this method's error. Its level lies 0.11 eV below that edge, and the distortion costs 0.17 eV.", "21% of its orbital is on one S, with 14% on another S and 16% in all on two Ir nearby. The first S's bond to S, of 2.33 Å, lengthens by 0.25 Å, and its 3 bonds to Ir, of 2.33 to 2.40 Å, hardly change.", "These energies already include pydefect's correction for the cell's small size, mostly for the ions' polarisation beyond it. It lowers the electron's energy by 0.00 eV and deepens its level by 0.00 eV, but those parts depend on the supercell, and only the totals belong to the crystal. The correction uses a high-frequency permittivity of 13.0 to 16.5 by axis, and a static permittivity of 14.5 to 18.8 by axis.", "The remaining notes are on the crystal's structure and ground state.", "Only estimates put some other structures of this formula higher, so one may still be lower. They rest partly on stored DFT results in our DFT code's r²SCAN, and partly on a structure that a learned potential relaxed, and DFT didn't.", "At its size, the gap in r²SCAN is typically 20 to 40% too narrow, by our tests, and can be under half the real one."]}, "run_times": {"this_property": ["Our DFT code, r²SCAN single point (24 atoms, 24 k-points): 14 s on 4 vCPUs (AMD EPYC).", "Our DFT code, r²SCAN DFPT Γ-point phonons, permittivity and Born charges with their ground state (24 atoms, 96 k-points, further k-points of its own for the field's response): 4.4 min on 16 vCPUs (AMD EPYC).", "pydefect, finite-size charge corrections, 2 runs: 3 to 4 s each on 4 vCPUs (Intel Xeon)."]}}